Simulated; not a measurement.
{"formula": "MgBeSn2P4", "space_group": "I-4", "property": "point defect", "of": {"defect": "Li on Mg's site"}, "method": {"name": "r²SCAN supercell at one k-point, searched from several starting structures in PBEsol, corrected for its size, and set against HSE06's band edges", "program": "VASP 6.6.1, with our DFT code for the band edges and the permittivity, and pydefect 0.10.1 for the correction", "known_error": "Twenty-four acceptors' levels were 0.26 eV from measured ones on average, and mostly too deep; formation energies were 0.5 eV off for Schottky and Frenkel pairs, nearly all in halides, and a like calculation of neutral oxygen vacancies was 0.8 eV off."}, "notes": ["Charges from +1 to −1 were calculated, in a supercell of 48 atoms whose images lie 10.5 Å apart. There, at one mean-value k-point, away from Γ, VASP relaxed seven defect structures with PBEsol, and then, with r²SCAN, the best at each charge that the defect held. A relaxation stops, often at its first step in the second functional, once it is predicted to gain under 4 meV more in the first or 8 meV in the second, and that gain is counted. One that runs out of steps may have up to 50 meV left. The size correction (after Kumagai and Oba) uses a static permittivity of 11.4 to 11.7 by axis.", "Only the nearest neighbours are listed, so longer bonds may be left out.", "The remaining notes are on the crystal's structure and ground state.", "The gap in r²SCAN is typically 20 to 30% too narrow, by our tests."], "structure": {"cell": {"a": 5.613, "c": 11.34}, "sites": [["Mg", "2a", 0, 0, 0], ["Be", "2c", 0, 0.5, 0.25], ["Sn", "2b", 0, 0, 0.5], ["Sn", "2d", 0, 0.5, 0.75], ["P", "8g", 0.2251, 0.2739, 0.1346]], "relaxed_in": "r²SCAN", "starting_structure": "a calculated one from the Open Quantum Materials Database"}, "values": {"host_band_gap_eV": 1.88, "stable_charges": [0, -1], "transition_levels": [{"charges": "0/-1", "above_valence_band_eV": 0.05, "below_conduction_band_eV": 1.82, "kind": "shallow acceptor"}], "formation_energy_with_fermi_level_at_valence_band_top_eV": {"0": 1.56, "-1": 1.61}, "formation_energy_with_fermi_level_in_mid_gap_eV": 0.67, "growth_for_these_energies": {"favours_the_defect": "most", "chemical_potentials_from_elements_at_0_K_eV": {"Li": -1.21, "Mg": -1.32}, "in_equilibrium_with": ["the phases into which the crystal would decompose, in its place", "elemental Sn", "solid MgSnP₂ from the Materials Project", "solid MgP₄ from the Materials Project", "solid LiMgP from the Materials Project"]}}, "ground_state": {"method": "r²SCAN", "program": "our DFT code", "energy_above_hull_meV_per_atom": 30, "magnetic_order": "none"}, "notes_on_the_results": {"notes": ["Aligned by the mean electrostatic potential, HSE06's valence-band top lies 0.28 eV below r²SCAN's, and its conduction-band bottom 0.14 eV above r²SCAN's, whose gap is 1.46 eV with the supercell's settings. These values leave out spin–orbit coupling, which narrows the ground state's gap by 0.02 eV. Unless it is said below, a deep level stays put while those edges move, so its depth changes by that edge's shift.", "The level (0/−1) is shallow: no deeper state of its hole was found by a search that began in PBEsol, and a hydrogen-like model with a calculated band mass of 0.52 free-electron masses binds it by roughly 0.054 eV.", "At a charge of −1, it has 4 P at 2.42 Å, where Mg had 4 P at 2.51 Å.", "These energies put the crystal 30 meV per atom above its competing phases of other formulas, which is within the functional's error, so it is taken as level with them, which narrows the chemical potentials' range or fixes them.", "With the Fermi level less than 0.26 eV below the conduction-band bottom its energy is below zero, so it would form until it had pushed the Fermi level back."]}, "run_times": {"this_property": ["Our DFT code, r²SCAN single point (8 atoms, 4×4×4 k-mesh): 4 s on 4 vCPUs (AMD EPYC).", "Our DFT code, HSE06 single point with band energies (8 atoms, 75 k-points, bands at 3 k-points): 85 s on 16 vCPUs (Intel Xeon).", "Our DFT code, r²SCAN single point with band energies (8 atoms, 5×5×5 k-mesh, bands at 4 k-points): 6 s on 4 vCPUs (Intel Xeon 6975P-C).", "Our DFT code, r²SCAN DFPT Γ-point phonons, permittivity and Born charges with their ground state (8 atoms, 75 k-points, further k-points of its own for the field's response): 62 s on 4 vCPUs (Intel Xeon Platinum 8488C).", "pydefect, finite-size charge corrections, 7 runs: 2 s each on 4 vCPUs, summing to 14 s.", "Its runs, timed or not, include those on the perfect crystal, and any on an element, but not those behind its hull of competing phases."]}}